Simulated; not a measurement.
{"formula": "La6MgCo2", "space_group": "C2/m", "property": "relaxed structure and formation energy", "method": {"name": "r²SCAN", "program": "dft", "known_error": "On alloys and other crystals with few anions or none in our tests, it missed measured formation enthalpies by 0.05 eV per atom and volumes by 1.5% on average. Its competing phases and elements may have used any of our builds. Put on one zero, their energies agreed within 0.13 meV per atom in nine of ten, but about one magnetic run in fifty ended in another state."}, "notes": ["A learned potential took the relaxation's first steps, and DFT finished it. No distortion of lower symmetry was looked for, except any that an order of spins or orbitals brings, so the crystal may be unstable against one.", "The hull is built from a list of measured and predicted phases of these elements, in the same method. Most of those were relaxed by a learned potential and then loosely by DFT, which in a few left the potential's cell as it was.", "In our tests the cohesive energies of 22 transition metals missed by 0.4 eV per atom on average, and a compound carries its elements' errors in proportion.", "The states at the Fermi level are averaged over about 0.1 eV.", "A label such as La1 counts that element's sites, in the structure's order.", "The formation energy is relative to double hcp La, hcp Mg and ferromagnetic fcc Co (lower in r²SCAN than its usual form).", "r²SCAN puts the magnetic metals Cr, Fe and Co too low in energy beside many of their compounds, so one that has been made can seem unstable, most of all where that element is among its competing phases. In our tests, the formation energies of CoSb, Co₂P, Zr₂Co, HfCo₂, FeGe, FeSi and Cr₃Si lay about 0.1 to 0.2 eV per atom above measured ones, but those of Pt's alloys with Cr or Fe (CrPt₃, FePt, FePt₃ and Fe₃Pt) lay about as far below."], "values": {"formation_energy_eV_per_atom": -0.005, "energy_above_hull_meV_per_atom": 66, "cohesive_energy_eV_per_atom": 3.87, "band_gap_eV": 0.0, "states_at_fermi_level_per_eV_per_atom": 0.83, "unenhanced_sommerfeld_coefficient_mJ_per_K2_per_mol_of_atoms": 1.95, "density_g_per_cm3": 6.2, "volume_Å3_per_atom": 29.02, "magnetic_order": "none", "dimensions_of_bonding": 3, "is_polar": false, "nearest_neighbours_Å": {"La–Co": 2.31, "La–Mg": 3.45}, "neighbours": {"La1": "3 Co (1 at 2.77 and 2 at 3.05 Å), 8 La at 3.36 to 3.74 Å and 1 Mg at 3.45 Å", "La2": "1 Co at 2.31 Å, 3 Mg (2 at 3.54 and 1 at 3.68 Å) and 6 La (2 at 3.64, 2 at 3.68 and 2 at 3.71 Å)", "La3": "3 Co (2 at 3.09 and 1 at 3.24 Å), 10 La at 3.37 to 4.25 Å and 2 Mg at 4.23 Å [1 more Co at 3.96 Å]", "Mg": "12 La (8 at 3.45 to 3.68 and 4 at 4.23 Å)", "Co": "7 La (1 at 2.31 and 6 at 2.77 to 3.24 Å)"}, "shortest_distances_of_other_pairs_Å": {"Co–Co": 3.32}, "lowest_mixture_of_other_formulas": [{"formula": "La4Co", "space_group": "I4_1/amd", "share_of_atoms": 0.556, "formation_energy_eV_per_atom": -0.05, "structure_is_from": "Alexandria"}, {"formula": "LaCo", "space_group": "P6_3/mmc", "share_of_atoms": 0.222, "formation_energy_eV_per_atom": -0.07, "structure_is_from": "our own calculations"}, {"formula": "LaMg", "space_group": "Pm-3m", "share_of_atoms": 0.222, "formation_energy_eV_per_atom": -0.125, "structure_is_from": "the Materials Project"}], "energy_above_that_mixture_meV_per_atom": 66}, "structure": {"cell": {"a": 11.326, "b": 5.029, "c": 9.237, "beta": 96.71}, "sites": [["La", "4i", 0.0919, 0, 0.37], ["La", "4i", 0.2947, 0, 0.8694], ["La", "4i", 0.3923, 0, 0.3283], ["Mg", "2a", 0, 0, 0], ["Co", "4i", 0.2556, 0, 0.618]], "relaxed_in": "r²SCAN", "before_relaxation": {"source": "a calculated one from the Alexandria database", "space_group": "C2/m", "cell": {"a": 11.354, "b": 5.014, "c": 9.229, "beta": 96.64}, "sites": [["La", "4i", 0.0914, 0, 0.3679], ["La", "4i", 0.2973, 0, 0.8749], ["La", "4i", 0.391, 0, 0.3289], ["Mg", "2a", 0, 0, 0], ["Co", "4i", 0.2565, 0, 0.6124]]}}, "notes_on_the_results": {"notes": ["Another structure of this formula, one from Alexandria in space group Immm, lies 34 meV per atom below the crystal. That structure has a formation energy of −0.040 eV per atom and 29.5 Å³ per atom, and is listed with 18 atoms in its primitive cell. On its own mesh of k-points, that structure's gap is zero in r²SCAN.", "No lower state came from starting with parallel or opposed spins. The first, coarse run had moments, which died in the relaxation."]}, "run_times": {"relaxation_and_ground_state": ["The learned potential PET-OMat, first guess at the structure, which DFT may not use (9 atoms): 11 s on 4 vCPUs (AMD EPYC).", "r²SCAN single point, 3 runs (9 atoms): from 19 s (160 k-points, light settings) to 46 s (50 k-points, spin-polarised) on 4 vCPUs (Intel Xeon), summing to 94 s.", "r²SCAN single point, 9 runs: from 13 s (9 atoms, 128 k-points, spin-polarised, light settings) to 63 s (18 atoms, 64 k-points, spin-polarised, light settings) on 16 vCPUs, summing to 5.0 min.", "r²SCAN relaxation, 2 runs (9 atoms, 160 k-points, spin-polarised, 9 steps): 36 s to 1.7 min each on 16 vCPUs.", "r²SCAN single point with band energies (9 atoms, 200 k-points, bands at 242 k-points): 52 s on 16 vCPUs (Intel Xeon).", "Together these used 2.3 vCPU-hours."]}}